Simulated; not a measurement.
{"formula": "RbNaPuO3", "space_group": "P2_1/m", "property": "refractive index and optical absorption", "method": {"name": "r²SCAN by independent particles, moved to HSE06's gap, without excitons, local fields, phonons or spin–orbit coupling", "program": "dft", "known_error": "We have no test on magnets, and in our tests on 54 other crystals with direct gaps over 1.2 eV, it missed the refractive index measured below the gap by 3% on average."}, "notes": ["Spin–orbit coupling, which is left out, splits a partly filled f shell, and may change the gap and this spectrum markedly.", "The onsets share the error of HSE06's gap. We have no test on such magnets, and in our tests on four magnetic dioxides of actinides HSE06 missed the measured gap by 0.3 eV on average.", "The remaining notes are on the crystal's structure and ground state.", "A partly filled 5f shell has several states in r²SCAN, and a calculation can end in one that is up to 0.1 eV per atom above the lowest, with another gap and another ranking of the magnetic orders.", "r²SCAN puts the filled 5f levels of plutonium too high and the empty ones too low, so the real gap may be much wider than r²SCAN's, as it was by 1.5 to 2 eV in our tests of three dioxides.", "With spin–orbit coupling a gap in r²SCAN is usually too narrow, so it needn't be nearer the real one than the gap without.", "r²SCAN can choose the wrong magnetic order, or give one to a crystal that really has none."], "caution": "Some of these results are doubtful; see the notes after them.", "values": {"refractive_index_at_long_wavelengths": 1.83, "electronic_permittivity": 3.35, "refractive_index_at_589_nm": 1.88, "refractive_index_at_589_nm_by_polarisation": {"at 40° from a": 1.76, "at 20° from b": 1.89, "at 40° from c": 1.97}, "birefringence_at_long_wavelengths": 0.177, "birefringence_at_589_nm": 0.211, "abbe_number": 22, "onset_of_direct_absorption_at_1_per_μm_eV": 3.24, "onset_above_band_gap_eV": 0.06, "onset_of_direct_absorption_at_10_per_μm_eV": 4.1, "direct_absorption_at_589_nm_per_μm": 0, "efficiency_of_an_ideal_solar_cell_0.5_μm_thick_by_direct_absorption_percent": 2.1}, "structure": {"cell": {"a": 7.059, "b": 3.517, "c": 8.54, "beta": 93.57}, "sites": [["Rb", "2e", 0.0605, 0.25, 0.3146], ["Na", "2e", 0.6906, 0.25, 0.02], ["Pu", "2e", 0.4415, 0.25, 0.6751], ["O", "2e", 0.2108, 0.25, 0.81], ["O", "2e", 0.4264, 0.25, 0.1876], ["O", "2e", 0.6665, 0.25, 0.4872]], "relaxed_in": "r²SCAN", "starting_structure": "a calculated one from the Alexandria database"}, "ground_state": {"method": "r²SCAN", "program": "dft", "energy_above_hull_meV_per_atom": 41, "magnetic_order": "antiferromagnetic"}, "notes_on_the_results": {"notes": ["Every transition is moved up by 1.95 eV, which makes the least direct gap 3.24 eV, as in HSE06. The band gap in HSE06 is 3.18 eV, and without phonons nothing is absorbed between the two.", "The transition across r²SCAN's least direct gap is forbidden or nearly so: its Kane energy 2|p|²/m is under 0.01 eV. No transition at that point up to 3.0 eV higher has a mean Kane energy of 1 eV.", "Some polarisation reaches 1 per μm at 3.24 eV, and at 3.88 eV all of them do, a spread of 0.64 eV. The first polarisation lies at 42° from b and the last at 26° from a, 73° apart. In between, the strongest absorption falls back to 0.21 per μm, at 3.40 eV.", "Up to 10 eV, the mean ε₂, smoothed by 0.1 eV, has peaks of 0.61 at 3.8 eV, 2.0 at 5.8 eV and 3.4 at 7.7 eV.", "Sunlight (AM1.5G) offers 1.1 mA/cm² above the band gap of 3.18 eV, of which a film 500 nm thick on a mirror, with no reflection at its front, absorbs 0.8 by direct transitions. With only the radiative loss of a perfect absorber with that gap, a film's efficiency would be 2.1%. That is as uncertain as the absorption near the edge.", "The shift exceeds the gap that it corrects, so the strength of the absorption near the edge is uncertain. Where that absorption is strong, the index is uncertain too, even at long wavelengths. In a magnet one shift for all transitions is crude, and those within an ion's own shell, which colour many such crystals, are missing. Its magnetic order, with its orbitals, has less symmetry than the given structure, and so adds to any difference between polarisations. Domains, or warmth, would average that part out. With Pu, spin–orbit coupling could lower the edge by anything from almost nothing to about 1.2 eV, and no value from this spectrum is corrected for that. If p, d or f levels of Pu form a band edge, spin–orbit coupling mixes them, which can brighten a weak or forbidden transition, though not one that parity forbids, and can shrink the spread between polarisations. r²SCAN misplaces the f levels of Pu, so the transitions from or to them are unreliable.", "The remaining notes are on the crystal's structure and ground state.", "The ground state's moments on plutonium are the spins alone, without the orbital moments that spin–orbit coupling brings. The real moments on plutonium, and their order, may be quite different, or they may vanish."]}, "run_times": {"this_property": ["HSE06 single point with band energies, 2 runs (24 atoms, 3×3×3 k-mesh, bands at 7 k-points, spin-polarised): 13 to 15 min each on 32 vCPUs (Intel Xeon).", "PBEsol+U single point, 2 runs (24 atoms, 8 k-points, spin-polarised): 38 to 40 s each on 4 vCPUs (Intel Xeon).", "PBEsol+U search for the lowest filling of the orbitals (24 atoms, 8 k-points, spin-polarised, light settings): 4.2 min on 4 vCPUs (Intel Xeon).", "r²SCAN single point with independent-particle optics, 2 runs (24 atoms, 96 k-points, spin-polarised): 98 s (1 k-point for the optics, 81 empty bands) and 38 min (133 empty bands, k·p interpolation between the k-points) on 16 vCPUs (Intel Xeon).", "Together these used 26 vCPU-hours."]}}